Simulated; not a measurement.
{"formula": "LuMnO3", "space_group": "Pnma", "property": "a calculation that gave no result", "of": {"calculation": "magnetocrystalline anisotropy", "settings": {"functional": "r2SCAN", "self-consistent": false}}, "method": {"name": "magnetocrystalline anisotropy, for the crystal as relaxed in r²SCAN+U (U = 1.7 eV on Mn)", "program": "dft"}, "notes": ["The remaining notes are on the crystal's structure and ground state.", "A real form can lie above another if it is made at high pressure or temperature. DFT can also misrank two forms, as r²SCAN puts rutile above anatase, and hcp Co above bcc.", "In our tests on oxides, the gap in r²SCAN with a U missed measured ones by 0.5 eV on average, and was about as often too wide as too narrow.", "r²SCAN+U can choose the wrong magnetic order, or give one to a crystal that really has none."], "structure": {"cell": {"a": 5.775, "b": 7.327, "c": 5.205}, "sites": [["Lu", "4c", 0.0849, 0.25, 0.4808], ["Mn", "4a", 0, 0, 0], ["O", "4c", 0.4536, 0.25, 0.6252], ["O", "8d", 0.1707, 0.5586, 0.6974]], "relaxed_in": "r²SCAN+U (U = 1.7 eV on Mn)", "starting_structure": "a calculated one from the Materials Project"}, "ground_state": {"method": "r²SCAN+U", "program": "dft", "energy_above_hull_meV_per_atom": 34, "magnetic_order": "ferromagnetic"}, "notes_on_the_results": {"notes": ["The anisotropy is not settled, since the spins' response to spin–orbit coupling comes out unstable. An unstable response may be the method's fault, or the calculated collinear order may be no minimum.", "The remaining notes are on the crystal's structure and ground state.", "The crystal lies 34 meV per atom above another structure of this formula, a measured one (COD 2200582) in space group P6_3cm.", "The gap depends on the magnetic order: on the k-points of the final runs in r²SCAN+U, an order with opposed spins at +4.3 meV per Mn has a gap about 0.8 eV wider than the given order's."]}, "run_times": {"this_calculation": ["r²SCAN single point with force-theorem magnetic anisotropy, stopped by an error, 3 runs (20 atoms, 90 k-points, spin-polarised): 41 to 71 s each on 16 vCPUs (AMD EPYC), summing to 2.6 min."]}}